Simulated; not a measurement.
{"material": "amorphous Zn₄₂Sn₃₁Zr₂₂In₅ oxide", "nominal_atomic_percent": {"In": 1.96, "O": 60.86, "Sn": 12.13, "Zn": 16.44, "Zr": 8.61}, "how_its_cells_were_made": "The learned potential PET-MAD-S 1.6 cooled 6 melts of about 99 atoms (starting temperature 3500 to 4000 K) at 77 to 88 K/ps, with its pressure corrected to DFT's, to 45% of their starting temperature, and then to 300 K in a few ps. VASP, in r²SCAN+rVV10 without spin, then relaxed each glass's atoms and volume at 0 K. Springs kept the hot anions from pairing. So fast a quench leaves more disorder than a real glass has, and the composition may really crystallise or unmix.", "cell": "Number 4 of 6. One cell's values scatter about the glass's.", "atoms_in_the_cell": {"In": 2, "O": 59, "Sn": 12, "Zn": 16, "Zr": 8}, "structure": {"method": "A learned potential's quench, last relaxed in r²SCAN+rVV10 by our DFT code.", "cubic_cell_side_angstrom": 10.689, "positions_angstrom": {"In": [[10.07, 8.4, 5.66], [8.15, 9.5, 10.54]], "O": [[9.15, 1.42, 5.51], [5.13, 7.87, 4.74], [10.52, 2.62, 8.47], [0.45, 3.53, 5.73], [2.69, 3.63, 7.53], [10.26, 7.02, 2.48], [6.56, 8.48, 9.61], [3.87, 2.04, 5.44], [8.64, 6.67, 6.58], [2.12, 6.3, 1.57], [0.12, 9.45, 3.97], [9.11, 8.09, 9.02], [8.43, 3.93, 7.49], [6.11, 2.49, 2.17], [4.19, 1.24, 9.89], [0.59, 1.23, 2.31], [0.31, 6.4, 5.26], [9.69, 0.01, 9.67], [3.08, 4.79, 9.79], [5.77, 0.23, 4.34], [5.74, 6.08, 9.19], [0.39, 5.43, 7.89], [8.32, 8.62, 4.44], [1.59, 2.34, 10.67], [8.33, 5.6, 9.64], [0.42, 4.11, 2.96], [5.22, 5.89, 1.08], [9.57, 2.36, 0.42], [0.11, 9.42, 1.2], [3.33, 3.28, 2.14], [3.57, 8.4, 10.27], [1.15, 0.33, 7.7], [2.84, 5.76, 3.99], [8.51, 2.27, 3.11], [9.44, 9.84, 7.07], [7.91, 4.45, 1.5], [5.46, 3.33, 8.01], [8.46, 10.61, 1.8], [6.08, 5.6, 6.19], [5.44, 8.77, 1.82], [6.62, 8.27, 6.94], [1.2, 1.28, 4.83], [8.9, 4.24, 4.69], [3.58, 6.48, 6.93], [3.99, 9.9, 7.43], [7.36, 6.14, 3.53], [6.44, 2.78, 4.88], [6.45, 0.78, 7.39], [1.69, 10.16, 10.18], [3.61, 0.77, 2.65], [3.04, 9.82, 4.82], [0.94, 7.69, 9.66], [0.02, 4.62, 10.33], [5.08, 4.53, 3.63], [1.08, 8.42, 6.94], [6.91, 0.53, 10.43], [7.17, 3.05, 10.08], [2.65, 9.09, 2.39], [8.17, 7.99, 1.29]], "Sn": [[0.27, 0.72, 0.37], [3.73, 5.2, 2.2], [9.05, 3.62, 9.43], [9.37, 8.96, 2.62], [7.06, 7.17, 5.17], [5.28, 7.69, 0.18], [1.44, 3.75, 9.07], [7.48, 7.02, 8.39], [1.74, 10.62, 3.44], [5.95, 1.68, 9.1], [0.95, 5.97, 3.39], [9.82, 4.92, 6.34]], "Zn": [[3.44, 10.23, 9.29], [6.74, 3.72, 6.54], [10.24, 6.41, 9.55], [8.55, 6.21, 1.87], [4.58, 8.22, 6.73], [2.14, 2.58, 6.03], [3.35, 1.84, 0.84], [4.43, 5.84, 5.11], [6.64, 4.89, 0.03], [7.5, 1.11, 4.66], [2.2, 10.08, 6.47], [1.66, 6.58, 6.92], [7.6, 10.0, 7.19], [4.84, 0.58, 6.22], [10.25, 1.21, 7.04], [0.46, 3.51, 1.21]], "Zr": [[4.65, 2.34, 3.63], [7.74, 1.77, 1.26], [0.22, 9.36, 8.63], [10.29, 2.49, 4.15], [4.24, 4.93, 8.21], [7.26, 4.1, 3.45], [1.8, 8.26, 0.71], [4.58, 9.48, 3.41]]}}, "density": {"method": "The volume that VASP's r²SCAN+rVV10 gave after the learned potential's quench.", "known_error": "It was 4% from the measured density (root mean square) in 45 oxide glasses and dense films.", "g_per_cm3": 5.95}, "thermal_conductivity": {"method": "Calculated by the harmonic theory of Allen and Feldman, in r²SCAN+rVV10 without spin, by our plane-wave PAW DFT code. That relaxed the cell's atoms again at its volume, to 0.003 eV/Å, and found its force constants by perturbation theory, at 500 eV and Γ. They were interpolated to 4×4×4 wavevectors, with the long-ranged forces of the Born charges. A mode's diffusivity sums its couplings to the others by the heat flux, and we gave that sum's delta function a Gaussian's standard deviation of 1.1 meV, which is four spacings of the lower half of the modes. The modes have Bose–Einstein statistics, and the structure is frozen at every temperature. Anharmonicity, the long free paths of sound waves, any electrons' heat and a film's interfaces are left out.", "known_error": "It usually reads low, and it failed its check on films. For about 55 bulk oxide glasses at room temperature, it gave a median 0.8 of the measured value, and 0.65 to 1.1 for eight in ten. About a quarter of those were measured as diffusivities, which we multiplied by our own heat capacities. For 19 oxide and nitride films the median was 0.8 too, but that range was 0.5 to 1.6, and it predicted the changes between one laboratory's films no better than assuming none. In–Zn and In–Ga–Zn oxides read 0.45 to 0.75, and no oxide of Hf or Zr could be checked. Other temperatures are nearly unchecked, and the cold values can be much lower still, as Si₃N₄'s was at 100 K.", "at_300_k_w_per_m_k": 0.861, "along_x_y_and_z_at_300_k_w_per_m_k": [0.907, 0.827, 0.85], "by_temperature_w_per_m_k": {"100 K": 0.456, "150 K": 0.615, "200 K": 0.728, "250 K": 0.806, "300 K": 0.861, "400 K": 0.929, "500 K": 0.965, "600 K": 0.987}}, "dielectric_response": {"method": "Perturbation theory in r²SCAN+rVV10 by our DFT code, on a shifted 2×2×2 mesh, with the ions' part from the harmonic modes at Γ. One soft mode can dominate that part in a cell.", "known_error": "These weren't themselves checked against measurements. In 356 oxide cells both constants were a median 2% above those of a method in VASP, whose static constant erred by about 25% against measured oxides. That one was 1.6 to 1.8 times too high for five of nine films with much La or Zr, and only 0.4 to 0.6 of the four highest measured constants, those of Nb₂O₅, SrTa₂O₆, LaLuO₃ and a bismuth borate.", "electronic_dielectric_constant": 4.27, "static_dielectric_constant": 15.6, "mean_born_charges_e": {"In": 3.29, "O": -2.2, "Sn": 4.07, "Zn": 2.19, "Zr": 4.94}}, "run_times": ["r²SCAN+rVV10 relaxation, perturbation theory with a field and Allen–Feldman sums in our DFT code (97 atoms): 636 s on 16 vCPUs (AMD EPYC)."]}